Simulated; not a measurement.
{"formula": "BaSrCu2Se2F2", "space_group": "P4mm", "property": "effective masses", "method": {"name": "r²SCAN without spin–orbit coupling or phonons, as the bare bands' conductivity masses, averaged over each edge's carriers at 300 K", "program": "The DFT code and BoltzTraP2 26.3.1", "known_error": "In our tests against HSE06 with spin–orbit coupling, r²SCAN's mean masses were 8% off for the electrons of 12 semiconductors and 13% off for the holes of nine, which were mostly too light."}, "notes": ["A carrier's mass is the harmonic mean over directions.", "The distance to the next band is the least at one k-point, among the states within 0.1 eV of the edge.", "Spin–orbit coupling splits a degenerate valence top, and can make the holes' density-of-states mass lighter.", "Values are capped at 50 mₑ. A heavier mass is only rough, and the interpolation's noise can make it far too light.", "The remaining notes are on the crystal's structure and ground state.", "r²SCAN puts Cu's and Ag's filled d levels too high, so such a compound's gap is typically 0.6 to 1.1 eV too narrow, and can close."], "structure": {"cell": {"a": 4.134, "c": 9.022}, "sites": [["Ba", "1a", 0, 0, 0], ["Sr", "1b", 0.5, 0.5, 0.3323], ["Cu", "2c", 0.5, 0, 0.659], ["Se", "1a", 0, 0, 0.501], ["Se", "1b", 0.5, 0.5, 0.8199], ["F", "2c", 0.5, 0, 0.1803]], "relaxed_in": "r²SCAN", "starting_structure": "a calculated one from the Open Quantum Materials Database"}, "values": {"electron_mass_mₑ": 0.33, "electron_masses_by_direction_mₑ": {"in the ab plane": 0.28, "along c": 0.47}, "electron_density_of_states_mass_mₑ": 0.33, "effective_density_of_conduction_states_at_300_K_per_cm3": 4.7e+18, "conduction_bottom_at": "Γ", "distance_to_the_next_conduction_band_eV": 0.04, "hole_mass_mₑ": 1.0, "hole_masses_by_direction_mₑ": {"in the ab plane": 0.7, "along c": "over 50"}, "hole_density_of_states_mass_mₑ": 3.7, "effective_density_of_valence_states_at_300_K_per_cm3": 1.8e+20, "valence_top_at": "Γ", "distance_to_the_next_valence_band_eV": 0.0}, "ground_state": {"method": "r²SCAN", "program": "dft", "energy_above_hull_meV_per_atom": 6, "magnetic_order": "none"}, "notes_on_the_results": {"notes": ["Holes, whose edge lies at Γ: 0.70 mₑ in the ab plane and 110 along c, with a harmonic mean of 1.05. Their density-of-states mass, with all bands and valleys, is 3.65 mₑ. Two bands meet at the edge."]}, "run_times": {"this_property": ["r²SCAN single point with band energies, 3 runs (8 atoms, 64 k-points): from 11 s (bands at 1 k-point) to 30 s (bands at 111 k-points) on 4 vCPUs (AMD EPYC), summing to 59 s.", "r²SCAN single point with band energies, 4 runs (8 atoms, 64 k-points): from 8 s (bands at 226 k-points) to 15 s (bands at 320 k-points) on 16 vCPUs (AMD EPYC), summing to 45 s.", "BoltzTraP2, band interpolation and Boltzmann transport (8 atoms, 4 bands, 615 irreducible k-points): 19 s on 4 vCPUs (Intel Xeon).", "Together these used 17 vCPU-minutes."]}}